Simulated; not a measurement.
{"formula": "BaCrO4", "space_group": "Pnma", "property": "vacancy", "of": {"defect": "Ba vacancy", "charge": 0}, "method": {"name": "r²SCAN supercell, relaxed in a fixed cell", "program": "dft", "known_error": "In 25 pure metals the vacancy's energy was 0.3 eV from the measured one on average and up to 1.1 eV off, and five vacancies other than O's in compounds with a gap were 0.2 to 1.1 eV too low; no alloy or metallic compound was checked, and of magnetic compounds only two oxides, whose O vacancies were 0.3 and 0.9 eV too high."}, "notes": ["Only the neutral defect was calculated, though in a crystal with a gap a charged one may cost less.", "The remaining notes are on the crystal's structure and ground state.", "In a chromate or an alkali metal's vanadate, the gap in r²SCAN can be too wide, as four were by 15 to 23% in our tests."], "structure": {"cell": {"a": 9.104, "b": 5.534, "c": 7.335}, "sites": [["Ba", "4c", 0.1836, 0.25, 0.1558], ["Cr", "4c", 0.058, 0.25, 0.6938], ["O", "4c", 0.1824, 0.25, 0.5335], ["O", "4c", 0.3908, 0.25, 0.8858], ["O", "8d", 0.0815, 0.0092, 0.8222]], "relaxed_in": "r²SCAN", "starting_structure": "a calculated one from the Materials Project"}, "values": {"formation_energy_with_its_atom_put_in_its_element_eV": null, "element_as": null, "change_of_net_moment_muB": null}, "ground_state": {"method": "r²SCAN", "program": "dft", "energy_above_hull_meV_per_atom": 0, "magnetic_order": "none"}, "notes_on_the_results": {"notes": ["Its energy isn't settled. Of the 53 atoms over 5.2 Å away, it moves 5 by more than the 0.5 Å that is allowed. The largest such move is O's 1.54 Å, so the supercell may be too small for it, or the crystal unstable. In a supercell of 96 atoms that repeats every 11.7 Å, the calculation gave 11.91 eV for the vacancy, against bcc Ba (space group Im-3m). The vacancy is set against the supercell relaxed without it, which lies 0.05 eV under the undistorted crystal. A lone vacancy's energy in this crystal may be very different, so nothing here counts as a value. A learned potential (PET-OMat) gave DFT its first guess. Four further starting structures for DFT had a new bond between two of the vacancy's anions. One of those gave the lowest form. Its lead over the other forms may include the crystal's own gain."]}, "run_times": {"this_property": ["The learned potential PET-OMat, relaxations of a supercell with a vacancy (95 atoms, 1 defect position): 6.3 min on 16 vCPUs (AMD EPYC).", "r²SCAN relaxation in a fixed cell, 7 runs (4 k-points): from 36 s (95 atoms, 6 steps) to 90 s (95 atoms, 15 steps) on 16 vCPUs (AMD EPYC), summing to 7.2 min.", "r²SCAN single point, 16 runs: from 29 s to 64 s (both of those: 95 atoms, 4 k-points, spin-polarised) on 16 vCPUs (AMD EPYC), summing to 12 min.", "r²SCAN single point, 2 runs (24 atoms): 12 s (16 k-points) and 20 s (64 k-points) on 4 vCPUs (AMD EPYC).", "Together these used 6.9 vCPU-hours.", "Its runs, timed or not, include those on the perfect crystal, but not any shared ones behind its element's energy."]}}